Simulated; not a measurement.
{"formula": "Cu6FeO8", "space_group": "Fm-3m", "property": "magnetocrystalline anisotropy and orbital moments", "method": {"name": "r²SCAN with spin–orbit coupling, by second variation with a local stand-in for r²SCAN's exchange–correlation kernel in the spins' response", "program": "dft", "known_error": "On 20 ferromagnetic metals in our tests, given their measured structures and orders, it had the measured easy direction for 15 and the anisotropy constant within a factor of two for 10, but another order can reverse its sign."}, "notes": ["These values belong to the calculated collinear order, which may well not be the real one, and another order would have others.", "The finest k-mesh has 1,536 points, with 109 empty bands and a smearing of 0.1 eV.", "The remaining notes are on the crystal's structure and ground state.", "r²SCAN+U can choose the wrong magnetic order, or give one to a crystal that really has none."], "caution": "The crystal's structure or ground state is in some doubt; see the notes after the results.", "values": {"anisotropy_constant_MJ_per_m3": null}, "structure": {"cell": {"a": 9.059}, "sites": [["Cu", "24d", 0, 0.25, 0.25], ["Fe", "4a", 0, 0, 0], ["O", "32f", 0.1388, 0.1388, 0.1388]], "relaxed_in": "r²SCAN+U (U = 3 eV on Cu and 2.5 eV on Fe)", "starting_structure": "a calculated one, made by putting other elements into a structure from the Materials Project or the Crystallography Open Database and relaxing it with the learned potential PET-OMat"}, "ground_state": {"method": "r²SCAN+U", "program": "dft", "energy_above_hull_meV_per_atom": 80, "magnetic_order": "ferrimagnetic", "kind_of_order_is_decided_in_this_method": false}, "notes_on_the_results": {"notes": ["None of the figures below is given as a value, since it is an oxide or a halide that comes out as a metal, which is often false and then spoils the anisotropy.", "Spin–orbit coupling is added to the collinear state by second variation. In r²SCAN the spin moments within atomic spheres are Cu −0.54 to 0.49; Fe 3.98; O 0.14, 0.07 and −0.11 μB. This calculation leaves out the U, so its moments and gap differ from the ground state's. The net spin moment gives μ₀M = 0.25 T. The magnetic atoms are taken to be those of Cu and Fe.", "The easiest direction comes out as [211]. Spins along [0 1 −1] cost 0.0296 meV per magnetic atom more, and along [1 −1 −1], the hardest, 0.0700. The barrier between the first two is K = 0.179 MJ/m³, to within about 0.004 from the k-points and their smearing. The order has less symmetry than the crystal, and these directions are for one of its domains.", "Orbital moments within atomic spheres, in second variation, with the spins along [211] and then along [0 1 −1], and positive where parallel to the atom's spin: Cu 0.026 and 0.027; Fe 0.017 and 0.017 μB.", "In the calculated order, spins are opposed in half of the Cu–Cu pairs at 3.20 Å and in 2/3 of the Cu–Fe pairs at 3.20 Å. The real crystal's pattern can be another.", "The remaining notes are on the crystal's structure and ground state.", "The magnetic order is undecided, since the lowest states are too close to rank with confidence.", "In its magnetic order, a distortion strains the crystal by up to 1.2% and shifts atoms by up to 0.07 Å, which is averaged out in the structure that is given.", "The crystal comes out as a metal with its U, which suits insulators: a U favours moments, and an order of charges or orbitals that would open a gap can be missed."]}, "run_times": {"this_property": ["r²SCAN single point with force-theorem magnetic anisotropy, 2 runs (15 atoms, 192 k-points, spin-polarised): 1.8 min and 6.2 min (1,536-point k-mesh for the non-self-consistent bands) on 16 vCPUs (Intel Xeon).", "pymatgen, Ewald sums of magnetic dipoles: 1 s on 4 vCPUs (AMD EPYC).", "Together these used 2.1 vCPU-hours."]}}